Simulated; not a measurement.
{"formula": "La2O2(O2)", "space_group": "C2/m", "property": "point defect", "of": {"defect": "La vacancy"}, "method": {"name": "r²SCAN supercell at one k-point, searched from several starting structures in PBEsol, corrected for its size, and set against HSE06's band edges", "program": "VASP 6.6.1, with our DFT code for the band edges and the permittivity, and pydefect 0.10.1 for the correction", "known_error": "This sort of defect wasn't checked systematically, but donors' levels deeper than 0.1 eV were 0.4 eV from measured ones on average, and anion vacancies' 0.6 eV; formation energies were 0.5 eV off for Schottky and Frenkel pairs, nearly all in halides, and a like calculation of neutral oxygen vacancies was 0.8 eV off."}, "notes": ["Charges from +3 to −3 were calculated, in a supercell of 54 atoms whose images lie 9.8 Å apart. There, at one mean-value k-point, away from Γ, VASP relaxed 14 defect structures with PBEsol, and then, with r²SCAN, the best at each charge that the defect held. A relaxation stops, often at its first step in the second functional, once it is predicted to gain under 4 meV more in the first or 8 meV in the second, and that gain is counted. One that runs out of steps may have up to 50 meV left. The size correction (after Kumagai and Oba) uses a static permittivity of 14.8 to 16.6 by axis.", "The remaining notes are on the crystal's structure and ground state.", "The gap in r²SCAN is typically 20 to 30% too narrow, by our tests."], "caution": "Some of these results are doubtful; see the notes after them.", "structure": {"cell": {"a": 6.811, "b": 4.126, "c": 6.684, "beta": 97.84}, "sites": [["La", "4i", 0.2009, 0, 0.2312], ["O", "4i", 0.1533, 0, 0.8614], ["O", "4i", 0.4271, 0, 0.5728]], "relaxed_in": "r²SCAN", "starting_structure": "a calculated one from the Open Quantum Materials Database"}, "values": {"stable_charges": null, "transition_levels": null, "formation_energy_with_fermi_level_at_valence_band_top_eV": null, "formation_energy_with_fermi_level_in_mid_gap_eV": null}, "ground_state": {"method": "r²SCAN", "program": "our DFT code", "energy_above_hull_meV_per_atom": 0, "magnetic_order": "none"}, "notes_on_the_results": {"notes": ["The band edges are HSE06's, by our DFT code, 5.3 eV apart. Aligned by the mean electrostatic potential, HSE06's valence-band top lies 0.82 eV below r²SCAN's, and its conduction-band bottom 0.51 eV above r²SCAN's, whose gap is 3.95 eV with the supercell's settings. Unless it is said below, a deep level stays put while those edges move, so its depth changes by that edge's shift.", "The defect's levels aren't settled, since at a charge of 0 and −1 a run didn't finish or didn't settle.", "The study goes on without counting those runs of the defect, so none of the numbers below is settled. That leaves no calculated state at a charge of 0 and −1, though one there may be stable. It may lie far lower, so any formation energy below may be far too high, and any charge beyond those that were calculated is a guess. As the Fermi level rises through the gap, the defect's charge goes from 0 to −1, then −2, then −3. (0/−1) isn't settled: at a charge of 0, a state that holds its hole may be missing. (−1/−2) isn't settled: at a charge of −1, a state that holds its hole may be missing. (−2/−3) lies 1.63 eV above the valence-band top and 3.65 eV below the conduction-band bottom. It isn't known whether the defect can turn positive.", "At a charge of −2, with one unpaired electron and 84% of the atoms' spin on two O, its 8 nearest O (at first 2.41 to 2.69 Å away) move by up to 0.3 Å outwards and 0.1 Å inwards. At a charge of −3, its 8 nearest O (at first 2.41 to 2.69 Å away) move by 0.1 to 0.3 Å outwards.", "Formation energy, not settled: 0.83 eV with the Fermi level in mid-gap (6.75 eV or less at the valence-band top and −7.08 eV at the conduction-band bottom), with a chemical potential, counted from the element at 0 K, of −8.56 eV for La, in equilibrium with solid La₂O₃ from the Materials Project. By these energies the crystal can't form from O₂ at 1000 K and 1 bar (−1.10 eV for O), so the growth that needs the least of that gas is taken, whether or not it is the best. Where the energy is below zero, the defect would form until it had moved the Fermi level.", "At a charge of −2 the defect can capture an electron from the conduction-band bottom, which frees 3.65 eV. Its luminescence isn't settled, since its levels aren't, so these numbers are only for information. The atoms then move, by 2.8 amu^½ Å in mass-weighted distance, and give 1.30 eV to phonons, so the emission peaks at 2.35 eV. Of that relaxation, 0.33 eV is the correction for the cell's size, mostly for the ions' polarisation beyond it. The motion and its forces are only those within the cell. By the forces that set off that motion, the phonons' mean energy is 86 meV, and so the Huang–Rhys factor is 15. That makes the band 0.79 eV wide at half its height in the cold, and 0.82 eV at 300 K. The two states' parabolas cross 1.1 eV up, which is the classical barrier to capture without light. Any error in HSE06's gap passes into these energies.", "Much of the conduction-band bottom lies on La, whose 4f levels r²SCAN misplaces, so the defect's levels are less sure than usual."]}, "run_times": {"this_property": ["Our DFT code, r²SCAN single point (6 atoms, 108 k-points): 2 s on 4 vCPUs (AMD EPYC 9R45).", "Our DFT code, HSE06 single point with band energies (6 atoms, 64 k-points, bands at 7 k-points): 46 s on 16 vCPUs (AMD EPYC).", "Our DFT code, r²SCAN single point with band energies (6 atoms, 243 k-points, bands at 4 k-points): 5 s on 4 vCPUs (AMD EPYC 9R45).", "Our DFT code, r²SCAN DFPT Γ-point phonons, permittivity and Born charges with their ground state (6 atoms, 108 k-points, further k-points of its own for the field's response): 23 s on 4 vCPUs (Intel Xeon 6975P-C).", "pydefect, finite-size charge corrections, 15 runs: 2 to 3 s each on 4 vCPUs (AMD EPYC), summing to 36 s.", "Its runs, timed or not, include those on the perfect crystal, and any on an element, but not those behind its hull of competing phases."]}}